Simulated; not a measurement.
{"material": "amorphous SiO₂/largely crystalline HfO₂ with an oxide layer of 75% Gd and 25% Ca", "family": "dipole layers between amorphous silica and largely crystalline hafnia", "design": {"dopant": "Gd", "codopant": "Ca", "share": 25}, "added_cations_1e14_per_cm2": {"Ca": 1.81, "Gd": 5.44}, "method": "Learned potentials made this structure. NEP89 quenched the two films, and PET-MAD relaxed them, and then, with every mass set to 25 u, melted the middle of the stack at 5000 K, held it at 3200 K for 4.5 ps, cooled it to 1400 K in 9 ps and then to 100 K, and relaxed it. r²SCAN in VASP at 420 eV (PAW, Γ point, dipole correction) then relaxed it for up to 12 steps, towards 0.12 eV/Å. Atoms tagged 0 stayed where the potentials put them, and those tagged 2 moved as one body. A threshold shift is the vacuum step of a blank, which is the same stack with a layer of HfO₂, less this stack's. The learned potential is poor for open 4f shells, so it melted Y in place of Gd, and only the DFT relaxation tells the two apart. There Gd is trivalent, with its 4f electrons held in the core, so their levels are left out of the gap. Our DFT code has no PAW file of Eu, Gd or Yb with 4f in the core, so VASP calculated these cells. The undoped ones are our DFT code's.", "check_against_measurements": "This method missed its check: for six elements, differences between mean shifts were 0.32 V off, where 0.25 was allowed and predicting no change gives 0.44. That supports a large change's direction, and not its size. The other quantities are unchecked. No measured shift was compared for Ca. Measured with Gd alone, in other stacks: about −0.35 V from a cap of unknown dose, though +0.11 V without the gate's silicon overlayer (Caraveo-Frescas et al., Applied Physics Letters, 2012).", "limits": "There is no silicon channel, gate metal or fixed charge, and the layer was put at the interface by hand. The potentials have no explicit long-range electrostatics. PET-MAD's energies favour large dipoles more than r²SCAN's do, so it probably exaggerates differences between layers. The slab's free faces can set its gap. The melt's height is fixed by an assumed volume for each oxide, which the added thickness mostly repeats.", "note": "This is one small glass. Its step scatters from glass to glass by 0.6 to 1.2 V, depending on the layer, so only the mean of many is a prediction. A state's shares are of its weight inside VASP's PAW spheres, and another division would give other shares.", "zero_of_the_shifts": "The blank only adds HfO₂ to HfO₂, which should shift nothing, yet its vacuum step lies 0.26 ± 0.05 V from that of the stack with no layer, for an unknown cause. So the zero of these shifts is unsure by about that much, and those from the blank were mostly more negative than the measured ones.", "threshold_shift_of_all_cells_V": {"mean": -0.67, "standard_error": 0.079, "cells": 127, "mean_from_the_stack_with_no_layer": -0.409}, "r2SCAN": {"vacuum_step_hafnia_less_silica_eV": -0.898, "slab_gap_eV": 4.45, "highest_filled_state_shares": {"O": 0.95, "Si": 0.0, "Hf": 0.05, "Gd": 0.0, "Ca": 0.0}, "lowest_empty_state_shares": {"O": 0.15, "Si": 0.0, "Hf": 0.85, "Gd": 0.0, "Ca": 0.0}, "threshold_shift_V": -0.273, "largest_force_left_eV_per_angstrom": 0.097, "dopants": {"Ca": {"effective_coordination_number": 6.25, "oxygen_bond_angstrom": 2.386, "share_of_its_oxygens_on_Si": 0.25, "share_of_its_oxygens_on_Hf": 0.83}, "Gd": {"effective_coordination_number": 5.38, "oxygen_bond_angstrom": 2.306, "share_of_its_oxygens_on_Si": 0.52, "share_of_its_oxygens_on_Hf": 0.59}}, "Si_O_Si_bridges": 41, "oxygens_on_one_Si": 14, "O_O_bonds": 0}, "structure_from_the_learned_potentials": {"cell_angstrom": [10.5, 10.5, 29.0], "elements": "O O O O O Si Si O O O O O O O Si O O Si O O O Si Si Si Si O O Si O O O Si O Si O O O O O O O Si O O O Si O Si O O Si Si O O Si O Si O O Si Si O O O Si O Si O O Si O Si Hf Hf Hf Hf Hf O O O O Hf O O Hf O Hf Hf Hf O O O O Hf O Hf O O O O O O O O O O O O O O O Hf Hf O Hf O Hf O O O Hf O Hf O O O O Hf O Hf O Hf Hf Hf O O O O O O O O O Hf Gd O Gd O O O O O Gd O O O O Ca Gd Gd Ca Gd O", "tags": "1110111100111110000111101000101100000110110110000100000100101100011000012121212121222121221112221112222122112112122122121111221111112122122122111111111111111111111", "positions_angstrom": [[2.129, 8.498, 12.75], [2.479, 7.417, 10.356], [2.299, 4.412, 10.013], [6.349, 4.383, 5.806], [7.167, 8.758, 9.607], [1.977, 7.055, 11.898], [2.559, 2.888, 10.587], [0.64, 2.94, 14.16], [3.03, 7.819, 6.159], [0.044, 4.913, 8.537], [10.29, 0.421, 9.85], [9.352, 5.356, 13.512], [8.184, 9.743, 11.883], [0.44, 6.618, 11.87], [3.33, 9.529, 12.088], [4.617, 9.996, 6.327], [5.6, 1.878, 5.813], [1.66, 4.864, 8.593], [2.139, 3.711, 7.561], [1.781, 5.537, 15.003], [6.336, 8.824, 14.631], [9.559, 6.756, 12.757], [2.468, 8.814, 9.471], [7.954, 4.515, 6.071], [5.087, 8.392, 15.546], [3.749, 8.804, 8.507], [10.024, 2.492, 7.492], [2.183, 3.877, 5.94], [5.656, 2.809, 10.395], [4.959, 3.397, 7.886], [3.396, 0.304, 13.074], [10.104, 1.811, 10.641], [3.728, 3.622, 5.51], [8.817, 10.15, 6.207], [9.662, 0.844, 5.475], [1.021, 2.878, 5.345], [1.15, 9.013, 8.505], [5.375, 4.729, 12.32], [6.132, 6.537, 9.319], [2.187, 6.271, 7.998], [9.808, 7.921, 13.858], [5.184, 3.166, 11.94], [5.723, 0.973, 8.285], [9.657, 8.435, 10.017], [2.654, 9.939, 10.632], [6.803, 7.678, 8.357], [1.872, 5.429, 5.531], [10.202, 9.527, 8.989], [5.679, 7.827, 7.188], [5.736, 2.149, 13.005], [5.149, 3.364, 6.258], [10.038, 2.383, 5.864], [9.385, 9.998, 7.708], [8.171, 4.303, 7.686], [5.798, 0.552, 6.703], [3.411, 2.01, 9.508], [9.48, 3.697, 8.434], [8.848, 3.365, 5.324], [9.173, 1.644, 11.934], [4.233, 8.568, 6.993], [8.247, 8.525, 10.821], [9.324, 3.008, 9.866], [7.244, 10.468, 6.323], [8.555, 5.945, 5.554], [9.135, 7.288, 6.273], [4.112, 9.719, 15.575], [4.971, 2.251, 9.03], [8.223, 7.359, 7.632], [0.26, 7.228, 6.451], [1.817, 6.752, 6.486], [8.934, 8.699, 5.472], [8.921, 0.327, 12.848], [0.978, 1.267, 23.24], [4.399, 10.193, 17.626], [3.572, 3.017, 22.155], [9.605, 9.739, 18.326], [8.821, 6.517, 22.131], [9.902, 3.325, 16.415], [2.456, 4.766, 21.859], [5.546, 8.314, 17.134], [7.701, 4.768, 21.847], [4.559, 3.011, 17.177], [4.943, 3.021, 23.628], [7.385, 10.011, 23.665], [6.237, 1.265, 23.251], [8.39, 10.102, 19.99], [3.573, 6.519, 22.152], [0.004, 4.814, 15.063], [8.819, 10.017, 22.13], [2.13, 3.015, 23.676], [8.341, 3.024, 20.06], [0.228, 7.932, 18.686], [10.396, 0.03, 13.471], [6.238, 4.767, 23.248], [10.188, 3.017, 23.606], [0.982, 4.764, 23.241], [9.595, 6.262, 16.249], [3.104, 4.433, 17.98], [0.806, 2.714, 19.246], [4.983, 1.273, 21.669], [4.983, 8.267, 21.668], [7.386, 6.517, 23.662], [2.128, 6.517, 23.668], [5.473, 1.266, 16.524], [7.702, 8.266, 21.844], [10.23, 1.27, 21.65], [8.121, 4.747, 18.112], [4.264, 7.05, 15.259], [10.23, 8.271, 21.651], [8.725, 1.304, 18.03], [5.07, 4.702, 16.323], [6.239, 8.264, 23.246], [7.22, 1.283, 19.49], [7.386, 3.018, 23.664], [0.982, 8.268, 23.239], [2.712, 6.512, 19.894], [3.571, 10.02, 22.151], [4.942, 10.02, 23.623], [3.258, 1.362, 17.953], [2.127, 10.018, 23.672], [2.296, 1.862, 14.032], [5.661, 6.175, 19.15], [1.974, 8.442, 19.556], [5.878, 10.418, 18.965], [10.189, 6.518, 23.606], [4.942, 6.519, 23.628], [3.203, 3.013, 20.154], [1.988, 4.57, 19.578], [8.279, 8.244, 17.892], [6.886, 4.769, 19.69], [5.983, 2.991, 18.823], [9.583, 3.297, 18.376], [8.819, 3.018, 22.131], [2.188, 1.291, 19.64], [2.454, 1.269, 21.856], [10.23, 4.765, 21.653], [3.556, 2.861, 15.123], [2.457, 8.271, 21.858], [4.98, 4.772, 21.668], [0.849, 10.304, 19.197], [10.186, 10.023, 23.605], [7.701, 1.266, 21.853], [9.938, 9.759, 16.299], [9.328, 6.494, 18.223], [9.9, 1.363, 15.416], [1.557, 0.658, 15.356], [5.019, 6.604, 11.134], [4.643, 8.633, 11.901], [0.224, 5.072, 18.695], [8.046, 0.693, 14.177], [1.134, 2.275, 11.027], [3.111, 6.062, 12.401], [5.727, 0.58, 14.425], [3.054, 8.511, 17.922], [3.448, 2.987, 11.968], [8.268, 6.412, 20.048], [3.269, 10.026, 20.058], [8.309, 8.158, 15.565], [3.82, 5.085, 14.381], [4.191, 6.401, 17.602], [6.67, 8.256, 19.603], [1.01, 9.109, 14.715], [8.272, 7.16, 11.75]]}, "structure_after_r2SCAN": {"cell_angstrom": [10.5, 10.5, 29.0], "elements": "O O O O O Si Si O O O O O O O Si O O Si O O O Si Si Si Si O O Si O O O Si O Si O O O O O O O Si O O O Si O Si O O Si Si O O Si O Si O O Si Si O O O Si O Si O O Si O Si Hf Hf Hf Hf Hf O O O O Hf O O Hf O Hf Hf Hf O O O O Hf O Hf O O O O O O O O O O O O O O O Hf Hf O Hf O Hf O O O Hf O Hf O O O O Hf O Hf O Hf Hf Hf O O O O O O O O O Hf Gd O Gd O O O O O Gd O O O O Ca Gd Gd Ca Gd O", "tags": "1110111100111110000111101000101100000110110110000100000100101100011000012121212121222121221112221112222122112112122122121111221111112122122122111111111111111111111", "positions_angstrom": [[2.088, 8.363, 12.682], [2.453, 7.382, 10.284], [2.261, 4.37, 10.011], [6.349, 4.383, 5.806], [7.163, 8.762, 9.577], [1.974, 6.94, 11.789], [2.552, 2.86, 10.589], [0.418, 2.709, 14.06], [3.03, 7.819, 6.159], [0.044, 4.913, 8.537], [10.293, 0.407, 9.85], [9.284, 5.152, 13.283], [8.158, 9.624, 11.837], [0.452, 6.437, 11.713], [3.263, 9.428, 12.06], [4.617, 9.996, 6.327], [5.6, 1.878, 5.813], [1.66, 4.864, 8.593], [2.139, 3.711, 7.561], [1.604, 5.298, 14.862], [6.172, 8.552, 14.588], [9.57, 6.571, 12.594], [2.459, 8.785, 9.448], [7.954, 4.515, 6.071], [4.876, 8.091, 15.42], [3.749, 8.804, 8.507], [10.024, 2.492, 7.492], [2.183, 3.877, 5.94], [5.664, 2.759, 10.377], [4.959, 3.397, 7.886], [3.296, 0.215, 13.028], [10.099, 1.784, 10.658], [3.728, 3.622, 5.51], [8.817, 10.15, 6.207], [9.662, 0.844, 5.475], [1.021, 2.878, 5.345], [1.15, 9.013, 8.505], [5.426, 4.622, 12.347], [6.16, 6.52, 9.315], [2.187, 6.271, 7.998], [9.843, 7.703, 13.714], [5.209, 3.075, 11.925], [5.723, 0.973, 8.285], [9.666, 8.392, 9.976], [2.625, 9.897, 10.618], [6.803, 7.678, 8.357], [1.872, 5.429, 5.531], [10.202, 9.527, 8.989], [5.679, 7.827, 7.188], [5.715, 2.02, 12.972], [5.149, 3.364, 6.258], [10.038, 2.383, 5.864], [9.385, 9.998, 7.708], [8.171, 4.303, 7.686], [5.798, 0.552, 6.703], [3.396, 1.992, 9.492], [9.48, 3.697, 8.434], [8.848, 3.365, 5.324], [9.136, 1.543, 11.914], [4.233, 8.568, 6.993], [8.251, 8.444, 10.757], [9.358, 2.998, 9.871], [7.244, 10.468, 6.323], [8.555, 5.945, 5.554], [9.135, 7.288, 6.273], [3.813, 9.349, 15.353], [4.956, 2.237, 9.019], [8.223, 7.359, 7.632], [0.26, 7.228, 6.451], [1.817, 6.752, 6.486], [8.934, 8.699, 5.472], [8.9, 0.197, 12.795], [0.605, 0.935, 22.96], [4.046, 9.904, 17.425], [3.2, 2.685, 21.875], [9.287, 9.379, 18.14], [8.448, 6.185, 21.852], [9.644, 3.128, 16.253], [2.083, 4.434, 21.58], [5.166, 8.055, 17.051], [7.328, 4.436, 21.567], [4.205, 2.692, 16.995], [4.57, 2.689, 23.349], [7.013, 9.68, 23.385], [5.865, 0.934, 22.971], [8.04, 9.782, 19.731], [3.201, 6.187, 21.872], [-0.175, 4.559, 14.888], [8.446, 9.685, 21.851], [1.757, 2.683, 23.396], [7.994, 2.701, 19.803], [-0.147, 7.601, 18.52], [10.368, -0.134, 13.42], [5.865, 4.435, 22.969], [9.815, 2.685, 23.327], [0.609, 4.433, 22.962], [9.36, 5.977, 16.038], [2.723, 4.074, 17.734], [0.486, 2.396, 18.986], [4.61, 0.941, 21.39], [4.61, 7.935, 21.388], [7.014, 6.185, 23.383], [1.756, 6.186, 23.389], [5.124, 0.928, 16.354], [7.329, 7.934, 21.564], [9.857, 0.938, 21.37], [7.783, 4.439, 17.864], [4.16, 6.711, 15.073], [9.858, 7.939, 21.372], [8.444, 0.994, 17.763], [4.797, 4.373, 16.204], [5.866, 7.933, 22.967], [6.903, 0.97, 19.211], [7.013, 2.686, 23.385], [0.609, 7.936, 22.96], [2.376, 6.192, 19.592], [3.198, 9.688, 21.872], [4.569, 9.688, 23.344], [2.911, 1.058, 17.747], [1.754, 9.686, 23.393], [2.022, 1.595, 13.953], [5.315, 5.834, 18.913], [1.626, 8.128, 19.277], [5.539, 10.14, 18.741], [9.816, 6.186, 23.326], [4.569, 6.187, 23.348], [2.852, 2.682, 19.897], [1.635, 4.234, 19.333], [7.959, 7.922, 17.611], [6.542, 4.444, 19.435], [5.662, 2.66, 18.609], [9.256, 3.023, 18.168], [8.446, 2.686, 21.852], [1.831, 0.97, 19.403], [2.082, 0.938, 21.577], [9.857, 4.434, 21.374], [3.302, 2.577, 15.004], [2.084, 7.939, 21.579], [4.608, 4.44, 21.389], [0.511, 9.968, 19.014], [9.813, 9.691, 23.326], [7.329, 0.935, 21.574], [9.782, 9.421, 16.176], [8.979, 6.172, 17.986], [9.695, 1.081, 15.426], [1.407, 0.443, 15.361], [5.196, 6.557, 11.237], [4.635, 8.621, 11.922], [-0.129, 4.769, 18.512], [7.944, 0.468, 14.091], [1.142, 2.216, 11.07], [3.138, 5.972, 12.273], [5.539, 0.306, 14.256], [2.563, 8.246, 17.567], [3.469, 2.969, 11.946], [7.91, 6.09, 19.791], [2.949, 9.69, 19.759], [8.21, 7.877, 15.29], [3.658, 4.755, 14.185], [3.805, 6.069, 17.38], [6.311, 7.938, 19.309], [1.03, 8.839, 14.78], [8.257, 7.04, 11.626]]}, "run_times": ["melt and quench of 2 cells with the learned potential PET-MAD, 64 runs (163 atoms): 2,271 to 5,568 s each on 4 vCPUs (AMD EPYC, Intel Xeon).", "r²SCAN relaxation in VASP, 127 runs (163 atoms): 936 to 10,244 s each on 16 vCPUs (AMD EPYC, Intel Xeon).", "HSE06 single point in VASP, 4 runs (163 atoms): 1,462 to 2,427 s each on 16 vCPUs (AMD EPYC, Intel Xeon)."]}